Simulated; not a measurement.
{"material": "amorphous SiO₂/largely crystalline HfO₂ with an oxide layer of 75% Gd and 25% Ba", "family": "dipole layers between amorphous silica and largely crystalline hafnia", "design": {"dopant": "Ba", "codopant": "Gd", "share": 75}, "added_cations_1e14_per_cm2": {"Ba": 1.81, "Gd": 5.44}, "method": "Learned potentials made this structure. NEP89 quenched the two films, and PET-MAD relaxed them, and then, with every mass set to 25 u, melted the middle of the stack at 5000 K, held it at 3200 K for 4.5 ps, cooled it to 1400 K in 9 ps and then to 100 K, and relaxed it. r²SCAN in VASP at 420 eV (PAW, Γ point, dipole correction) then relaxed it for up to 12 steps, towards 0.12 eV/Å. Atoms tagged 0 stayed where the potentials put them, and those tagged 2 moved as one body. A threshold shift is the vacuum step of a blank, which is the same stack with a layer of HfO₂, less this stack's. The learned potential is poor for open 4f shells, so it melted Y in place of Gd, and only the DFT relaxation tells the two apart. There Gd is trivalent, with its 4f electrons held in the core, so their levels are left out of the gap. Our DFT code has no PAW file of Eu, Gd or Yb with 4f in the core, so VASP calculated these cells. The undoped ones are our DFT code's.", "check_against_measurements": "This method missed its check: for six elements, differences between mean shifts were 0.32 V off, where 0.25 was allowed and predicting no change gives 0.44. That supports a large change's direction, and not its size. The other quantities are unchecked. No measured shift was compared for Ba. Measured with Gd alone, in other stacks: about −0.35 V from a cap of unknown dose, though +0.11 V without the gate's silicon overlayer (Caraveo-Frescas et al., Applied Physics Letters, 2012).", "limits": "There is no silicon channel, gate metal or fixed charge, and the layer was put at the interface by hand. The potentials have no explicit long-range electrostatics. PET-MAD's energies favour large dipoles more than r²SCAN's do, so it probably exaggerates differences between layers. The slab's free faces can set its gap. The melt's height is fixed by an assumed volume for each oxide, which the added thickness mostly repeats.", "note": "This is one small glass. Its step scatters from glass to glass by 0.6 to 1.2 V, depending on the layer, so only the mean of many is a prediction. A state's shares are of its weight inside VASP's PAW spheres, and another division would give other shares.", "zero_of_the_shifts": "The blank only adds HfO₂ to HfO₂, which should shift nothing, yet its vacuum step lies 0.26 ± 0.05 V from that of the stack with no layer, for an unknown cause. So the zero of these shifts is unsure by about that much, and those from the blank were mostly more negative than the measured ones.", "threshold_shift_of_all_cells_V": {"mean": -0.857, "standard_error": 0.074, "cells": 128, "mean_from_the_stack_with_no_layer": -0.592}, "r2SCAN": {"vacuum_step_hafnia_less_silica_eV": -0.372, "slab_gap_eV": 4.003, "highest_filled_state_shares": {"O": 0.92, "Si": 0.0, "Hf": 0.04, "Gd": 0.04, "Ba": 0.0}, "lowest_empty_state_shares": {"O": 0.37, "Si": 0.09, "Hf": 0.09, "Gd": 0.36, "Ba": 0.08}, "threshold_shift_V": -0.596, "largest_force_left_eV_per_angstrom": 0.873, "dopants": {"Ba": {"effective_coordination_number": 6.24, "oxygen_bond_angstrom": 2.811, "share_of_its_oxygens_on_Si": 0.5, "share_of_its_oxygens_on_Hf": 0.5}, "Gd": {"effective_coordination_number": 5.68, "oxygen_bond_angstrom": 2.307, "share_of_its_oxygens_on_Si": 0.32, "share_of_its_oxygens_on_Hf": 0.71}}, "Si_O_Si_bridges": 44, "oxygens_on_one_Si": 8, "O_O_bonds": 0}, "structure_from_the_learned_potentials": {"cell_angstrom": [10.5, 10.5, 30.0], "elements": "O O O Si O O Si O O Si Si Si O O Si Si O Si O Si O Si Si Si O O Si O Si O O O Si Si O O Si O O Si O O Si O O O O O O O O O O Si O Si Si O O Si O O O O O O O O Si O O O O Hf Hf O O O O O O O O Hf Hf O O Hf O O O Hf O O O O Hf Hf O O O O Hf O Hf O O O Hf O Hf Hf O O O O O Hf Hf Hf O O O Hf Hf O O Hf O Hf O O O Hf O Hf O O O O Hf O Hf O O O O O Gd Gd Ba Gd O Ba O O Gd O Gd O O O Gd", "tags": "0110111100111100010000100000110111010111101111010000110011100111100010102121122122212112121111111122221112222122121112211221221112222211211222111111111111111111111", "positions_angstrom": [[9.99, 1.163, 5.673], [7.679, 2.195, 12.745], [4.081, 8.425, 12.419], [6.334, 0.602, 7.463], [10.419, 8.396, 9.628], [5.874, 8.919, 16.827], [7.324, 7.357, 11.462], [0.189, 9.261, 12.065], [8.33, 4.993, 8.166], [7.31, 4.896, 9.43], [0.024, 1.819, 9.638], [5.928, 9.397, 9.618], [0.948, 2.808, 10.579], [0.633, 0.361, 9.854], [10.016, 8.405, 8.054], [2.273, 7.023, 7.283], [2.165, 5.665, 6.385], [6.418, 8.47, 15.343], [5.89, 4.426, 8.749], [10.462, 2.546, 6.462], [2.137, 4.033, 8.455], [7.879, 7.685, 6.24], [3.16, 4.561, 12.368], [8.198, 4.75, 6.549], [9.816, 9.944, 7.553], [5.176, 10.099, 6.911], [4.969, 8.501, 7.133], [7.59, 0.715, 6.445], [3.341, 1.669, 13.671], [6.88, 8.689, 10.678], [8.616, 7.689, 7.678], [1.546, 4.446, 12.687], [0.521, 4.13, 11.43], [9.719, 8.609, 13.215], [2.608, 6.528, 8.808], [3.751, 3.182, 12.99], [9.007, 10.452, 6.228], [1.832, 1.59, 14.223], [9.557, 3.923, 12.038], [8.391, 2.86, 11.491], [3.518, 0.514, 12.534], [3.49, 7.952, 6.689], [4.761, 7.191, 13.168], [10.456, 7.594, 14.217], [7.434, 3.754, 10.559], [8.575, 7.764, 12.376], [8.546, 9.016, 5.476], [7.485, 6.265, 10.274], [6.987, 0.029, 8.828], [0.841, 7.789, 7.333], [8.214, 6.169, 5.706], [1.482, 3.083, 6.102], [3.316, 4.822, 10.777], [3.668, 9.745, 11.549], [6.249, 7.796, 6.395], [5.566, 3.624, 7.351], [2.23, 5.183, 9.593], [3.847, 5.8, 13.21], [9.087, 1.856, 10.397], [2.477, 4.132, 6.87], [10.492, 2.224, 8.045], [6.497, 9.708, 14.356], [4.797, 10.183, 10.464], [2.364, 9.251, 10.726], [5.028, 7.529, 14.759], [5.664, 2.043, 7.663], [4.088, 3.887, 6.722], [4.992, 8.235, 8.722], [0.756, 9.429, 10.58], [6.736, 4.058, 6.302], [0.795, 5.342, 10.371], [9.41, 3.754, 6.119], [3.584, 0.388, 22.51], [8.928, 0.558, 20.409], [2.172, 5.644, 22.995], [7.307, 3.899, 18.709], [7.97, 9.132, 20.731], [8.792, 2.146, 24.474], [8.794, 9.142, 24.476], [1.86, 3.939, 18.938], [1.057, 0.395, 22.709], [6.308, 3.896, 22.71], [0.735, 9.146, 24.522], [6.281, 5.804, 18.805], [10.088, 0.394, 24.102], [1.47, 1.732, 17.06], [10.499, 0.126, 19.28], [2.173, 9.144, 22.995], [9.504, 1.837, 15.644], [8.793, 5.646, 24.477], [8.913, 4.777, 16.045], [8.869, 3.784, 20.315], [4.955, 5.591, 20.231], [0.103, 7.775, 19.44], [7.656, 5.609, 20.825], [2.495, 0.398, 18.924], [3.792, 7.457, 20.436], [8.598, 3.105, 16.921], [8.836, 7.389, 22.517], [3.543, 9.142, 24.468], [8.836, 0.39, 22.519], [0.734, 2.146, 24.523], [1.281, 9.201, 18.44], [2.522, 9.099, 20.848], [1.199, 5.87, 19.039], [6.309, 0.397, 22.709], [3.583, 3.892, 22.512], [1.055, 3.894, 22.707], [4.836, 7.394, 24.096], [10.053, 5.427, 20.121], [7.424, 9.146, 23.002], [2.171, 2.146, 22.994], [5.163, 9.219, 20.668], [5.982, 2.145, 24.523], [0.871, 5.987, 17.088], [9.784, 3.046, 18.518], [2.411, 5.851, 20.814], [4.836, 0.394, 24.095], [10.088, 3.894, 24.101], [1.065, 2.011, 19.162], [4.539, 2.842, 18.092], [1.058, 7.394, 22.709], [6.309, 7.396, 22.711], [6.164, 2.042, 18.94], [4.836, 3.894, 24.096], [5.983, 5.644, 24.524], [7.684, 7.369, 18.766], [6.433, 9.206, 19.036], [7.631, 7.466, 15.47], [7.423, 2.146, 23.001], [3.541, 2.143, 24.465], [3.543, 5.646, 24.466], [0.736, 5.644, 24.521], [10.088, 7.394, 24.101], [2.372, 2.014, 20.844], [8.929, 7.222, 20.384], [3.585, 7.39, 22.51], [5.237, 5.684, 17.14], [7.608, 0.456, 18.838], [8.833, 3.893, 22.519], [7.423, 5.645, 23.003], [5.982, 9.147, 24.523], [3.821, 0.327, 20.449], [2.584, 7.459, 18.697], [4.355, 1.643, 14.932], [5.02, 2.015, 20.567], [9.34, 9.957, 14.089], [5.077, 0.247, 18.613], [7.706, 0.937, 14.496], [4.016, 7.644, 16.94], [5.601, 4.117, 15.239], [9.636, 7.097, 16.138], [10.155, 2.218, 20.765], [1.018, 3.898, 15.505], [7.595, 2.164, 20.781], [2.669, 9.446, 16.736], [3.63, 1.006, 16.998], [6.151, 6.789, 12.456], [3.656, 3.806, 20.238], [6.892, 2.204, 16.429], [5.115, 7.629, 18.837], [0.005, 9.082, 16.92], [0.534, 0.244, 15.519]]}, "structure_after_r2SCAN": {"cell_angstrom": [10.5, 10.5, 30.0], "elements": "O O O Si O O Si O O Si Si Si O O Si Si O Si O Si O Si Si Si O O Si O Si O O O Si Si O O Si O O Si O O Si O O O O O O O O O O Si O Si Si O O Si O O O O O O O O Si O O O O Hf Hf O O O O O O O O Hf Hf O O Hf O O O Hf O O O O Hf Hf O O O O Hf O Hf O O O Hf O Hf Hf O O O O O Hf Hf Hf O O O Hf Hf O O Hf O Hf O O O Hf O Hf O O O O Hf O Hf O O O O O Gd Gd Ba Gd O Ba O O Gd O Gd O O O Gd", "tags": "0110111100111100010000100000110111010111101111010000110011100111100010102121122122212112121111111122221112222122121112211221221112222211211222111111111111111111111", "positions_angstrom": [[9.99, 1.163, 5.673], [7.49, 2.214, 12.67], [4.046, 8.248, 12.167], [6.334, 0.602, 7.463], [10.346, 8.372, 9.631], [5.978, 8.719, 16.5], [7.335, 7.338, 11.375], [0.244, 9.216, 12.058], [8.33, 4.993, 8.166], [7.31, 4.896, 9.43], [-0.004, 1.79, 9.625], [5.928, 9.404, 9.606], [0.929, 2.765, 10.555], [0.597, 0.332, 9.838], [10.016, 8.405, 8.054], [2.273, 7.023, 7.283], [2.165, 5.665, 6.385], [6.444, 8.267, 15.01], [5.89, 4.426, 8.749], [10.462, 2.546, 6.462], [2.137, 4.033, 8.455], [7.879, 7.685, 6.24], [3.197, 4.385, 12.281], [8.198, 4.75, 6.549], [9.816, 9.944, 7.553], [5.176, 10.099, 6.911], [4.969, 8.501, 7.133], [7.59, 0.715, 6.445], [3.604, 1.495, 13.516], [6.852, 8.706, 10.693], [8.616, 7.689, 7.678], [1.602, 4.262, 12.664], [0.517, 4.066, 11.436], [9.702, 8.524, 13.135], [2.608, 6.528, 8.808], [3.863, 2.992, 12.758], [9.007, 10.452, 6.228], [2.276, 1.48, 14.438], [9.568, 3.814, 12.068], [8.362, 2.822, 11.478], [3.334, 0.328, 12.403], [3.49, 7.952, 6.689], [4.733, 7.049, 12.947], [10.456, 7.551, 14.158], [7.454, 3.807, 10.584], [8.627, 7.662, 12.24], [8.546, 9.016, 5.476], [7.51, 6.31, 10.155], [6.987, 0.029, 8.828], [0.841, 7.789, 7.333], [8.214, 6.169, 5.706], [1.482, 3.083, 6.102], [3.324, 4.743, 10.705], [3.61, 9.618, 11.387], [6.249, 7.796, 6.395], [5.566, 3.624, 7.351], [2.217, 5.177, 9.589], [3.884, 5.636, 13.078], [9.044, 1.843, 10.359], [2.477, 4.132, 6.87], [10.492, 2.224, 8.045], [6.511, 9.419, 13.937], [4.764, 10.194, 10.393], [2.331, 9.136, 10.53], [5.024, 7.379, 14.519], [5.664, 2.043, 7.663], [4.088, 3.887, 6.722], [4.992, 8.235, 8.722], [0.728, 9.392, 10.543], [6.736, 4.058, 6.302], [0.805, 5.315, 10.414], [9.41, 3.754, 6.119], [3.576, 0.097, 22.15], [8.926, 0.283, 20.09], [2.164, 5.354, 22.635], [7.297, 3.653, 18.451], [7.956, 8.838, 20.376], [8.785, 1.855, 24.115], [8.787, 8.851, 24.116], [1.795, 3.687, 18.621], [1.049, 0.104, 22.35], [6.3, 3.606, 22.35], [0.727, 8.855, 24.162], [6.322, 5.558, 18.451], [10.081, 0.104, 23.742], [1.369, 1.429, 16.874], [10.565, -0.159, 19.098], [2.165, 8.854, 22.636], [9.469, 1.691, 15.399], [8.786, 5.356, 24.117], [8.77, 4.592, 15.819], [8.847, 3.518, 20.012], [4.949, 5.345, 19.836], [0.122, 7.49, 19.136], [7.636, 5.364, 20.473], [2.55, 0.17, 18.597], [3.836, 7.179, 20.097], [8.581, 2.877, 16.694], [8.828, 7.098, 22.158], [3.535, 8.852, 24.108], [8.829, 0.1, 22.159], [0.726, 1.855, 24.163], [1.359, 8.964, 18.236], [2.513, 8.816, 20.46], [1.206, 5.617, 18.776], [6.301, 0.106, 22.35], [3.575, 3.601, 22.152], [1.047, 3.604, 22.347], [4.828, 7.104, 23.737], [10.021, 5.152, 19.786], [7.416, 8.855, 22.643], [2.163, 1.855, 22.635], [5.162, 8.939, 20.313], [5.974, 1.854, 24.163], [0.878, 5.797, 16.821], [9.775, 2.785, 18.242], [2.415, 5.583, 20.48], [4.828, 0.103, 23.736], [10.081, 3.604, 23.741], [1.05, 1.733, 18.916], [4.486, 2.561, 17.851], [1.05, 7.103, 22.349], [6.302, 7.106, 22.352], [6.176, 1.761, 18.559], [4.828, 3.604, 23.736], [5.975, 5.354, 24.164], [7.777, 7.079, 18.35], [6.465, 8.951, 18.694], [7.61, 7.195, 15.085], [7.415, 1.855, 22.642], [3.533, 1.852, 24.106], [3.535, 5.355, 24.107], [0.728, 5.353, 24.162], [10.08, 7.103, 23.741], [2.374, 1.725, 20.522], [8.935, 6.942, 20.041], [3.577, 7.1, 22.15], [5.4, 5.446, 16.721], [7.642, 0.164, 18.505], [8.826, 3.602, 22.159], [7.416, 5.355, 22.644], [5.975, 8.856, 24.163], [3.856, 0.057, 20.11], [2.628, 7.175, 18.393], [4.86, 1.315, 14.48], [5.053, 1.702, 20.237], [9.205, 9.838, 13.958], [5.107, -0.032, 18.262], [7.452, 0.814, 14.343], [4.012, 7.389, 16.608], [6.389, 4.54, 14.568], [9.596, 6.947, 16.092], [10.134, 1.949, 20.464], [1.061, 3.657, 15.491], [7.603, 1.879, 20.438], [2.65, 9.204, 16.472], [3.616, 0.827, 16.6], [6.162, 6.65, 12.306], [3.672, 3.508, 19.877], [6.859, 1.936, 16.385], [5.177, 7.364, 18.485], [-0.009, 8.926, 16.773], [0.493, 0.008, 15.319]]}, "run_times": ["melt and quench of 2 cells with the learned potential PET-MAD, 64 runs (163 atoms): 2,073 to 5,103 s each on 4 vCPUs (AMD EPYC, Intel Xeon).", "r²SCAN relaxation in VASP, 128 runs (163 atoms): 1,079 to 4,768 s each on 16 vCPUs (AMD EPYC, Intel Xeon).", "HSE06 single point in VASP, 4 runs (163 atoms): 1,829 to 2,457 s each on 16 vCPUs (AMD EPYC, Intel Xeon)."]}